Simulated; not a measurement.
{"material": "amorphous SiO₂/largely crystalline HfO₂ with an oxide layer of 50% Sr and 50% Ti", "family": "dipole layers between amorphous silica and largely crystalline hafnia", "design": {"dopant": "Sr", "codopant": "Ti", "share": 50}, "added_cations_1e14_per_cm2": {"Sr": 3.63, "Ti": 3.63}, "method": "Learned potentials made this structure. NEP89 quenched the two films, and PET-MAD relaxed them, and then, with every mass set to 25 u, melted the middle of the stack at 5000 K, held it at 3200 K for 4.5 ps, cooled it to 1400 K in 9 ps and then to 100 K, and relaxed it. r²SCAN at 500 eV (PAW, Γ point, dipole correction) then relaxed it for up to 12 steps, towards 0.12 eV/Å. Atoms tagged 0 stayed where the potentials put them, and those tagged 2 moved as one body. The undoped stacks' and crystalline oxides' values were calculated beforehand in the DFT code, with the same PAW files. A threshold shift is the vacuum step of a blank, which is the same stack with a layer of HfO₂, less this stack's.", "check_against_measurements": "This method missed its check: for six elements, differences between mean shifts were 0.32 V off, where 0.25 was allowed and predicting no change gives 0.44. That supports a large change's direction, and not its size. The other quantities are unchecked. Measured with Sr alone, in other stacks: the most negative of five caps of unknown dose (Kirsch et al., Applied Physics Letters, 2008), whose shifts were 0.25 to 0.6 V in size (Sivasubramani et al., VLSI Symposium 2007). Measured with Ti alone, in other stacks: about +0.25 V for 1 nm of its oxide (Maeng et al., Applied Physics Letters 96, 082905, 2010).", "limits": "There is no silicon channel, gate metal or fixed charge, and the layer was put at the interface by hand. The potentials have no explicit long-range electrostatics. PET-MAD's energies favour large dipoles more than r²SCAN's do, so it probably exaggerates differences between layers. The slab's free faces can set its gap. The melt's height is fixed by an assumed volume for each oxide, which the added thickness mostly repeats.", "note": "This is one small glass. Its step scatters from glass to glass by 0.6 to 1.2 V, depending on the layer, so only the mean of many is a prediction. A state's shares are as the DFT code divides it among the atoms, and another division would give other shares.", "zero_of_the_shifts": "The blank only adds HfO₂ to HfO₂, which should shift nothing, yet its vacuum step lies 0.26 ± 0.05 V from that of the stack with no layer, for an unknown cause. So the zero of these shifts is unsure by about that much, and those from the blank were mostly more negative than the measured ones.", "threshold_shift_of_all_cells_V": {"mean": -0.597, "standard_error": 0.075, "cells": 128, "mean_from_the_stack_with_no_layer": -0.332}, "r2SCAN": {"vacuum_step_hafnia_less_silica_eV": -1.587, "slab_gap_eV": 2.908, "highest_filled_state_shares": {"O": 0.95, "Si": 0.04, "Hf": 0.0, "Sr": 0.01, "Ti": 0.0}, "lowest_empty_state_shares": {"O": 0.18, "Si": 0.0, "Hf": 0.04, "Sr": 0.0, "Ti": 0.78}, "threshold_shift_V": 0.671, "largest_force_left_eV_per_angstrom": 0.08, "dopants": {"Sr": {"effective_coordination_number": 5.51, "oxygen_bond_angstrom": 2.556, "share_of_its_oxygens_on_Si": 0.43, "share_of_its_oxygens_on_Hf": 0.48}, "Ti": {"effective_coordination_number": 4.66, "oxygen_bond_angstrom": 1.895, "share_of_its_oxygens_on_Si": 0.29, "share_of_its_oxygens_on_Hf": 0.59}}, "Si_O_Si_bridges": 45, "oxygens_on_one_Si": 7, "O_O_bonds": 0}, "structure_from_the_learned_potentials": {"cell_angstrom": [10.5, 10.5, 30.0], "elements": "O O O O O O O O O O Si O O Si O Si O Si Si Si O O Si O Si Si O O O O O O O O O Si Si Si Si O O O O Si Si Si Si O O O O O O Si O Si Si Si O Si Si O O O Si O O O O O O O O O Hf O O Hf O O O O Hf Hf O Hf Hf O O O O O O O Hf Hf Hf O O O Hf O O O O Hf O O O O O Hf Hf O O O O Hf O O O Hf Hf O O Hf Hf O O O Hf O Hf O O Hf Hf O Hf O Hf O O O Sr O Ti Sr O O O O O Sr O O Sr Ti Ti Ti O O O O", "tags": "11111101011001100110110011000111111010000000110010101101010001010100000021221212222211112112111112211221111222121222221121212211222221111121221111111111111111111111", "positions_angstrom": [[4.296, 3.892, 12.724], [6.835, 7.5, 13.48], [9.53, 10.396, 11.428], [1.384, 0.456, 10.379], [10.251, 4.876, 11.235], [10.417, 4.004, 13.785], [4.453, 9.65, 7.238], [8.295, 2.309, 12.075], [8.537, 1.467, 6.79], [8.549, 6.681, 11.611], [3.594, 5.291, 12.307], [7.376, 3.233, 5.477], [0.946, 4.693, 7.478], [3.684, 2.208, 13.154], [5.829, 0.041, 11.021], [6.876, 3.673, 9.4], [5.668, 2.308, 7.002], [5.888, 0.062, 12.638], [1.82, 1.987, 10.721], [7.638, 4.477, 6.518], [7.577, 4.637, 10.492], [6.944, 2.12, 9.837], [7.037, 1.801, 6.262], [3.736, 7.984, 9.297], [9.945, 2.658, 14.684], [10.405, 10.333, 10.046], [4.227, 7.091, 6.89], [0.634, 2.072, 7.07], [2.06, 8.692, 7.372], [9.736, 1.236, 13.882], [4.244, 6.566, 13.172], [3.84, 5.724, 10.745], [7.453, 0.027, 13.13], [0.85, 2.646, 11.846], [10.101, 7.991, 19.987], [10.15, 5.696, 7.502], [8.336, 6.823, 13.248], [1.544, 3.213, 7.808], [5.978, 0.838, 9.649], [6.539, 0.26, 5.885], [0.088, 8.867, 9.204], [5.784, 6.479, 8.867], [7.687, 3.846, 8.016], [4.573, 2.698, 8.127], [5.392, 7.711, 12.789], [4.714, 6.907, 10.016], [0.469, 8.68, 7.622], [9.09, 5.178, 6.377], [5.576, 7.59, 11.187], [5.279, 3.87, 9.042], [5.18, 1.434, 13.17], [10.352, 9.984, 6.846], [3.238, 2.051, 11.5], [8.793, 0.902, 12.549], [9.738, 0.863, 8.977], [0.628, 4.144, 12.336], [5.798, 6.813, 7.26], [8.973, 5.533, 10.529], [4.536, 1.378, 9.083], [9.944, 0.983, 7.376], [3.575, 8.362, 7.708], [8.038, 5.395, 14.042], [6.461, 5.6, 6.431], [2.516, 1.113, 13.742], [6.073, 9.755, 7.101], [3.663, 2.775, 14.828], [9.519, 5.755, 8.995], [6.605, 8.215, 6.949], [3.15, 3.108, 7.467], [6.627, 10.364, 8.517], [1.504, 2.949, 9.395], [10.481, 7.232, 7.105], [4.674, 1.364, 22.706], [0.019, 7.983, 17.018], [1.172, 8.085, 24.096], [1.17, 9.339, 22.512], [9.509, 5.486, 16.665], [6.421, 5.5, 22.995], [6.12, 4.165, 15.635], [1.174, 6.613, 22.708], [6.42, 4.126, 24.466], [8.168, 9.341, 22.513], [9.922, 5.502, 22.996], [4.674, 2.833, 24.097], [2.957, 2.009, 17.189], [1.004, 4.232, 20.305], [4.466, 3.502, 16.531], [9.924, 5.361, 20.968], [8.171, 6.616, 22.705], [6.414, 5.355, 20.865], [2.928, 10.451, 20.845], [1.175, 4.087, 22.516], [6.456, 8.023, 20.409], [6.33, 10.495, 20.83], [3.126, 6.258, 18.484], [1.14, 9.147, 20.464], [2.899, 1.183, 19.042], [2.924, 1.686, 24.523], [2.921, 4.126, 24.474], [6.98, 6.382, 16.777], [8.269, 4.154, 20.444], [9.917, 1.687, 24.523], [2.924, 6.937, 24.523], [4.762, 7.673, 18.54], [9.764, 3.179, 19.678], [6.553, 6.633, 18.838], [3.1, 5.014, 16.898], [6.421, 9.377, 24.471], [8.172, 1.369, 22.697], [4.672, 6.615, 22.704], [2.807, 7.908, 20.159], [9.919, 0.251, 22.996], [4.881, 4.031, 20.412], [6.42, 6.934, 24.522], [9.922, 6.937, 24.522], [4.678, 9.34, 22.511], [4.669, 4.088, 22.514], [2.921, 0.251, 22.996], [1.389, 10.142, 18.644], [1.632, 2.498, 19.612], [1.171, 1.364, 22.712], [4.636, 8.975, 20.382], [4.673, 8.085, 24.095], [8.0, 0.289, 18.769], [2.922, 9.378, 24.464], [8.172, 2.835, 24.092], [6.232, 1.248, 19.088], [6.755, 2.87, 20.148], [8.172, 4.093, 22.51], [6.426, 1.684, 24.52], [8.171, 8.085, 24.097], [9.92, 4.128, 24.467], [6.424, 0.248, 22.995], [3.005, 4.989, 20.617], [4.945, 5.089, 18.691], [9.762, 6.655, 18.382], [8.226, 9.324, 20.187], [9.934, 10.389, 20.878], [1.172, 2.836, 24.1], [8.18, 5.41, 18.92], [2.923, 5.498, 23.0], [9.917, 9.378, 24.468], [8.098, 8.02, 18.496], [2.707, 7.756, 17.091], [8.091, 8.617, 15.855], [4.38, 2.181, 19.901], [1.36, 9.246, 16.979], [6.724, 3.499, 13.247], [1.102, 5.691, 18.81], [4.616, 10.243, 18.7], [5.039, 9.258, 13.142], [0.631, 0.081, 16.058], [5.719, 9.069, 16.191], [1.05, 5.731, 15.462], [1.984, 5.075, 12.639], [8.644, 3.08, 15.543], [9.989, 1.692, 17.856], [2.201, 1.27, 15.526], [7.81, 5.008, 15.874], [4.336, 9.04, 17.12], [9.432, 7.581, 14.087], [5.697, 2.226, 17.495], [0.742, 2.562, 15.683], [3.037, 10.108, 16.258]]}, "structure_after_r2SCAN": {"cell_angstrom": [10.5, 10.5, 30.0], "elements": "O O O O O O O O O O Si O O Si O Si O Si Si Si O O Si O Si Si O O O O O O O O O Si Si Si Si O O O O Si Si Si Si O O O O O O Si O Si Si Si O Si Si O O O Si O O O O O O O O O Hf O O Hf O O O O Hf Hf O Hf Hf O O O O O O O Hf Hf Hf O O O Hf O O O O Hf O O O O O Hf Hf O O O O Hf O O O Hf Hf O O Hf Hf O O O Hf O Hf O O Hf Hf O Hf O Hf O O O Sr O Ti Sr O O O O O Sr O O Sr Ti Ti Ti O O O O", "tags": "11111101011001100110110011000111111010000000110010101101010001010100000021221212222211112112111112211221111222121222221121212211222221111121221111111111111111111111", "positions_angstrom": [[4.345, 3.868, 12.577], [6.912, 7.441, 13.408], [9.599, 10.314, 11.417], [1.422, 0.432, 10.312], [10.221, 4.818, 11.267], [10.569, 3.906, 13.785], [4.453, 9.65, 7.238], [8.448, 2.241, 11.978], [8.537, 1.467, 6.79], [8.598, 6.757, 11.47], [3.635, 5.273, 12.246], [7.376, 3.233, 5.477], [0.946, 4.693, 7.478], [3.772, 2.162, 12.984], [5.869, -0.025, 10.98], [6.876, 3.673, 9.4], [5.668, 2.308, 7.002], [5.952, 0.009, 12.593], [1.866, 1.952, 10.662], [7.638, 4.477, 6.518], [7.587, 4.627, 10.499], [6.925, 2.132, 9.873], [7.037, 1.801, 6.262], [3.736, 7.984, 9.297], [10.044, 2.564, 14.643], [10.43, 10.319, 10.024], [4.227, 7.091, 6.89], [0.634, 2.072, 7.07], [2.06, 8.692, 7.372], [9.779, 1.148, 13.85], [4.292, 6.526, 13.143], [3.834, 5.733, 10.696], [7.516, -0.027, 13.072], [0.937, 2.594, 11.822], [10.303, 7.827, 19.69], [10.15, 5.696, 7.502], [8.414, 6.812, 13.108], [1.544, 3.213, 7.808], [5.978, 0.838, 9.649], [6.539, 0.26, 5.885], [0.088, 8.867, 9.204], [5.784, 6.479, 8.867], [7.687, 3.846, 8.016], [4.573, 2.698, 8.127], [5.45, 7.673, 12.771], [4.719, 6.917, 10.004], [0.469, 8.68, 7.622], [9.09, 5.178, 6.377], [5.604, 7.568, 11.169], [5.279, 3.87, 9.042], [5.278, 1.422, 13.049], [10.352, 9.984, 6.846], [3.32, 2.035, 11.351], [8.864, 0.832, 12.507], [9.738, 0.863, 8.977], [0.678, 4.086, 12.301], [5.798, 6.813, 7.26], [8.994, 5.522, 10.509], [4.536, 1.378, 9.083], [9.944, 0.983, 7.376], [3.575, 8.362, 7.708], [8.2, 5.31, 13.76], [6.461, 5.6, 6.431], [2.636, 1.0, 13.516], [6.073, 9.755, 7.101], [3.681, 2.712, 14.618], [9.519, 5.755, 8.995], [6.605, 8.215, 6.949], [3.15, 3.108, 7.467], [6.627, 10.364, 8.517], [1.504, 2.949, 9.395], [10.481, 7.232, 7.105], [4.921, 1.195, 22.284], [0.297, 7.824, 16.799], [1.419, 7.916, 23.673], [1.416, 9.17, 22.09], [9.68, 5.495, 16.3], [6.668, 5.332, 22.573], [6.238, 4.095, 15.276], [1.421, 6.445, 22.285], [6.667, 3.957, 24.043], [8.415, 9.172, 22.09], [10.168, 5.334, 22.573], [4.921, 2.665, 23.675], [3.131, 1.923, 16.932], [1.26, 4.06, 19.912], [4.668, 3.423, 16.241], [10.156, 5.208, 20.53], [8.418, 6.448, 22.283], [6.646, 5.172, 20.439], [3.182, 10.26, 20.461], [1.422, 3.919, 22.093], [6.674, 7.856, 20.042], [6.601, 10.337, 20.421], [3.351, 6.081, 18.08], [1.365, 8.961, 20.064], [3.153, 1.012, 18.703], [3.17, 1.517, 24.101], [3.168, 3.958, 24.051], [7.11, 6.274, 16.454], [8.508, 3.961, 20.017], [10.164, 1.518, 24.1], [3.17, 6.769, 24.101], [4.976, 7.491, 18.181], [10.035, 3.048, 19.253], [6.766, 6.456, 18.464], [3.248, 4.92, 16.497], [6.668, 9.209, 24.048], [8.419, 1.2, 22.274], [4.919, 6.447, 22.282], [3.013, 7.745, 19.759], [10.166, 0.082, 22.574], [5.127, 3.839, 19.991], [6.667, 6.766, 24.1], [10.168, 6.768, 24.099], [4.925, 9.171, 22.088], [4.916, 3.92, 22.092], [3.168, 0.083, 22.573], [1.614, 9.998, 18.288], [1.886, 2.262, 19.412], [1.418, 1.195, 22.29], [4.856, 8.792, 19.99], [4.92, 7.916, 23.673], [8.208, 0.035, 18.302], [3.169, 9.209, 24.042], [8.419, 2.666, 23.669], [6.463, 1.058, 18.642], [7.014, 2.692, 19.672], [8.419, 3.924, 22.087], [6.673, 1.515, 24.098], [8.418, 7.917, 23.674], [10.167, 3.96, 24.044], [6.671, 0.08, 22.572], [3.266, 4.832, 20.202], [5.151, 4.843, 18.233], [9.987, 6.443, 18.092], [8.441, 9.142, 19.811], [10.159, 10.27, 20.437], [1.419, 2.668, 23.677], [8.374, 5.19, 18.49], [3.17, 5.33, 22.578], [10.164, 9.21, 24.045], [8.338, 7.805, 18.17], [2.959, 7.599, 16.665], [8.383, 8.657, 15.71], [4.654, 1.982, 19.535], [1.623, 9.079, 16.626], [6.794, 3.5, 12.927], [1.345, 5.521, 18.43], [4.856, 10.066, 18.335], [5.095, 9.221, 13.122], [0.836, -0.171, 15.682], [5.984, 8.956, 15.873], [1.219, 5.866, 15.128], [2.018, 5.064, 12.575], [8.744, 3.04, 15.465], [10.297, 1.303, 17.753], [2.359, 1.179, 15.293], [7.984, 4.91, 15.59], [4.572, 8.882, 16.751], [9.549, 7.546, 13.92], [5.884, 2.023, 17.074], [0.824, 2.328, 15.624], [3.284, 10.024, 15.983]]}, "run_times": ["melt and quench of 2 cells with the learned potential PET-MAD, 64 runs (164 atoms): 2,207 to 5,026 s each on 4 vCPUs (AMD EPYC, Intel Xeon).", "r²SCAN relaxation, 128 runs (164 atoms): 118 to 1,129 s each on 16 vCPUs (AMD EPYC, Intel Xeon).", "HSE06 single point, 4 runs (164 atoms): 443 to 894 s each on 16 vCPUs (AMD EPYC, Intel Xeon)."]}